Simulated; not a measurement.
{"material": "amorphous Ga₀.₅Hf₀.₅O₁.₅N₀.₁₇ on GaN", "family": "amorphous insulators on GaN and silicon carbide", "design": {"channel": "GaN", "host": "Hf", "guest": "Ga", "share": 0.5, "nitrogen": 0.1}, "what": "one periodic stack of amorphous Ga₀.₅Hf₀.₅O₁.₅N₀.₁₇ and GaN(0001), with two interfaces", "formula": "Ga142Hf22H18N128O74", "method": "Quenched from the melt with the learned potential PET-MAD, and partly relaxed in r²SCAN with the channel's inner planes held. The barriers use this stack's line-up, HSE06 edges for the channel, and dielectric-dependent PBE0 edges for the vibrating glass. The channel is two mirrored halves, whose backs are capped with hydrogen and face each other across a gap.", "check_against_measurements": {"summary": "Barriers for holes were compared with 18 photoemission values from three groups, mostly of simple oxides on GaN. A change of insulator within one group's values was 0.63 eV off, against 1.03 eV for predicting no change, but among the metal oxides alone it was hardly better than predicting no change. Barriers for electrons failed the same check (1.6 eV off, no better than no change), and oxynitrides, the interface's own dipole and the other properties are unchecked.", "properties": {"barrier for holes": {"bar": "missed, with an error in a change of 0.63 eV, where 0.5 was allowed and predicting no change gives 1.03", "least_change_taken_as_resolved": "0.65 eV"}}, "failed": {"barrier for electrons": "an error in a change of 1.63 eV, against a bar of 0.50 and 1.60 for predicting no change"}}, "known_limit": "Against 12 measured cases on GaN and SiC, ten of this method's conduction edges were within about 0.8 eV, as often high as low. MgO's was about 3 eV too low, and that of an oxide of Al and Ti 1.5 eV too high. So a change in the barrier for electrons between insulators was no better than predicting none.", "caveats": ["By our own rule, a cell is partly crystallised if its cations' strongest Bragg peak is over half a perfect crystal's. Glassy ones have 0.15 to 0.4 of it, and some lie between.", "The hybrid's gaps of these glasses can miss those of real films by about 2 eV either way. Silica's is 9.9 eV against a measured 8.9 (Afanas'ev and Stesmans, 2000), and MgO's barriers on GaN are 2.3 eV for holes and 0.1 for electrons, against a measured 1.2 and 2.8 (Supardan and colleagues, 2019)."], "against_photoemission": "This very pair wasn't compared. In the check's Ga₂O₃ on GaN, the insulator's conduction edge over the channel's valence edge is 0.38 eV below one group's measured value, and the barrier for holes is within 0.1 eV of one group's measured value. In the check's HfO₂ on GaN, the barrier for holes is 0.31 eV above the median of 2 series of measurements (whose values span 1.3 eV). Nitrogen moves the valence edge, and this design may miss by another amount.", "quench_ps": 13.8, "partly_crystallised": false, "strongest_bragg_peak_of_the_cations": 0.366, "barriers_ev": {"electrons": 1.684, "holes": 0.202}, "r2scan_gap_at_one_k_point_ev": 1.611, "largest_force_left_ev_angstrom": 0.126, "structure_from_learned_potential": {"lattice_angstrom": [[9.567, 5.524, 0.0], [-9.567, 5.524, 0.0], [0.0, 0.0, 46.186]], "sites_fractional": [["Ga", 0.9983, 0.4993, 0.6059], ["Ga", 0.1696, 0.8378, 0.6061], ["Ga", 0.0086, 0.0045, 0.6071], ["Ga", 0.1717, 0.3361, 0.6064], ["Ga", 0.3362, 0.672, 0.6064], ["Ga", 0.3393, 0.1719, 0.608], ["Ga", 0.5053, 0.5049, 0.6073], ["Ga", 0.6708, 0.837, 0.6064], ["Ga", 0.5035, 0.0026, 0.6064], ["Ga", 0.6698, 0.3354, 0.608], ["Ga", 0.8418, 0.6683, 0.6105], ["Ga", 0.8356, 0.1669, 0.6049], ["N", 0.1668, 0.6681, 0.5936], ["N", 0.3374, 0.0038, 0.5933], ["N", 0.1732, 0.1714, 0.593], ["N", 0.3372, 0.5044, 0.5937], ["N", 0.5025, 0.8357, 0.5928], ["N", 0.5058, 0.3385, 0.5939], ["N", 0.6744, 0.6701, 0.5949], ["N", 0.8395, 0.0015, 0.5935], ["N", 0.6699, 0.1691, 0.593], ["N", 0.8336, 0.5007, 0.5935], ["N", 0.0021, 0.8358, 0.5937], ["N", 0.0038, 0.3339, 0.5929], ["Ga", 0.1666, 0.6669, 0.5511], ["Ga", 0.3338, 0.0008, 0.5511], ["Ga", 0.1677, 0.1671, 0.551], ["Ga", 0.3341, 0.5006, 0.5512], ["Ga", 0.5003, 0.8337, 0.5508], ["Ga", 0.5008, 0.3339, 0.5515], ["Ga", 0.6683, 0.6668, 0.552], ["Ga", 0.8344, 0.9999, 0.551], ["Ga", 0.6667, 0.1673, 0.5509], ["Ga", 0.8327, 0.5002, 0.5514], ["Ga", 0.9995, 0.833, 0.5515], ["Ga", 0.0007, 0.3334, 0.5507], ["N", 0.0, 0.5, 0.5374], ["N", 0.1667, 0.8333, 0.5374], ["N", 0.0, 0.0, 0.5374], ["N", 0.1667, 0.3333, 0.5374], ["N", 0.3333, 0.6667, 0.5374], ["N", 0.3333, 0.1667, 0.5374], ["N", 0.5, 0.5, 0.5374], ["N", 0.6667, 0.8333, 0.5374], ["N", 0.5, 0.0, 0.5374], ["N", 0.6667, 0.3333, 0.5374], ["N", 0.8333, 0.6667, 0.5374], ["N", 0.8333, 0.1667, 0.5374], ["Ga", 0.0, 0.5, 0.495], ["Ga", 0.1667, 0.8333, 0.495], ["Ga", 0.0, 0.0, 0.495], ["Ga", 0.1667, 0.3333, 0.495], ["Ga", 0.3333, 0.6667, 0.495], ["Ga", 0.3333, 0.1667, 0.495], ["Ga", 0.5, 0.5, 0.495], ["Ga", 0.6667, 0.8333, 0.495], ["Ga", 0.5, 0.0, 0.495], ["Ga", 0.6667, 0.3333, 0.495], ["Ga", 0.8333, 0.6667, 0.495], ["Ga", 0.8333, 0.1667, 0.495], ["N", 0.1667, 0.6667, 0.4812], ["N", 0.3333, 1.0, 0.4812], ["N", 0.1667, 0.1667, 0.4812], ["N", 0.3333, 0.5, 0.4812], ["N", 0.5, 0.8333, 0.4812], ["N", 0.5, 0.3333, 0.4812], ["N", 0.6667, 0.6667, 0.4812], ["N", 0.8333, 1.0, 0.4812], ["N", 0.6667, 0.1667, 0.4812], ["N", 0.8333, 0.5, 0.4812], ["N", 0.0, 0.8333, 0.4812], ["N", 1.0, 0.3333, 0.4812], ["Ga", 0.1667, 0.6667, 0.4388], ["Ga", 0.3333, 1.0, 0.4388], ["Ga", 0.1667, 0.1667, 0.4388], ["Ga", 0.3333, 0.5, 0.4388], ["Ga", 0.5, 0.8333, 0.4388], ["Ga", 0.5, 0.3333, 0.4388], ["Ga", 0.6667, 0.6667, 0.4388], ["Ga", 0.8333, 1.0, 0.4388], ["Ga", 0.6667, 0.1667, 0.4388], ["Ga", 0.8333, 0.5, 0.4388], ["Ga", 0.0, 0.8333, 0.4388], ["Ga", 1.0, 0.3333, 0.4388], ["N", 0.0, 0.5, 0.4249], ["N", 0.1667, 0.8333, 0.4249], ["N", 0.0, 0.0, 0.4249], ["N", 0.1667, 0.3333, 0.4249], ["N", 0.3333, 0.6667, 0.4249], ["N", 0.3333, 0.1667, 0.4249], ["N", 0.5, 0.5, 0.4249], ["N", 0.6667, 0.8333, 0.4249], ["N", 0.5, 0.0, 0.4249], ["N", 0.6667, 0.3333, 0.4249], ["N", 0.8333, 0.6667, 0.4249], ["N", 0.8333, 0.1667, 0.4249], ["Ga", 0.0, 0.5, 0.3826], ["Ga", 0.1667, 0.8333, 0.3826], ["Ga", 0.0, 0.0, 0.3826], ["Ga", 0.1667, 0.3333, 0.3826], ["Ga", 0.3333, 0.6667, 0.3826], ["Ga", 0.3333, 0.1667, 0.3826], ["Ga", 0.5, 0.5, 0.3826], ["Ga", 0.6667, 0.8333, 0.3826], ["Ga", 0.5, 0.0, 0.3826], ["Ga", 0.6667, 0.3333, 0.3826], ["Ga", 0.8333, 0.6667, 0.3826], ["Ga", 0.8333, 0.1667, 0.3826], ["N", 0.1667, 0.6667, 0.3687], ["N", 0.3333, 1.0, 0.3687], ["N", 0.1667, 0.1667, 0.3687], ["N", 0.3333, 0.5, 0.3687], ["N", 0.5, 0.8333, 0.3687], ["N", 0.5, 0.3333, 0.3687], ["N", 0.6667, 0.6667, 0.3687], ["N", 0.8333, 1.0, 0.3687], ["N", 0.6667, 0.1667, 0.3687], ["N", 0.8333, 0.5, 0.3687], ["N", 0.0, 0.8333, 0.3687], ["N", 1.0, 0.3333, 0.3687], ["H", 0.3333, 1.0, 0.3466], ["H", 0.1667, 0.1667, 0.3466], ["H", 0.3333, 0.5, 0.3466], ["H", 0.5, 0.8333, 0.3466], ["H", 0.6667, 0.6667, 0.3466], ["H", 0.6667, 0.1667, 0.3466], ["H", 0.8333, 0.5, 0.3466], ["H", 0.0, 0.8333, 0.3466], ["H", 1.0, 0.3333, 0.3466], ["Ga", 0.9997, 0.4986, 1.0], ["Ga", 0.166, 0.8306, 0.0065], ["Ga", 0.0006, 0.9956, 0.9981], ["Ga", 0.1668, 0.3344, 0.0014], ["Ga", 0.3389, 0.6646, 0.9989], ["Ga", 0.3346, 0.1658, 0.0001], ["Ga", 0.4984, 0.4979, 1.0], ["Ga", 0.6711, 0.8304, 0.0027], ["Ga", 0.5055, 0.9946, 0.9983], ["Ga", 0.6662, 0.3279, 0.0014], ["Ga", 0.8304, 0.656, 0.0005], ["Ga", 0.8378, 0.1672, 0.0008], ["N", 0.1708, 0.6652, 0.0132], ["N", 0.337, 0.9973, 0.0127], ["N", 0.1662, 0.164, 0.0132], ["N", 0.335, 0.4996, 0.0147], ["N", 0.5024, 0.8306, 0.0143], ["N", 0.5002, 0.3313, 0.0142], ["N", 0.6669, 0.6603, 0.0146], ["N", 0.8379, 0.9999, 0.014], ["N", 0.6662, 0.1613, 0.0141], ["N", 0.8326, 0.4939, 0.0146], ["N", 0.9971, 0.8263, 0.0145], ["N", 0.0008, 0.3347, 0.0151], ["Ga", 0.1674, 0.6647, 0.0566], ["Ga", 0.3359, 0.0014, 0.0565], ["Ga", 0.1663, 0.1662, 0.0558], ["Ga", 0.3339, 0.5001, 0.0564], ["Ga", 0.5001, 0.8332, 0.0562], ["Ga", 0.5002, 0.3337, 0.0563], ["Ga", 0.6664, 0.6651, 0.0566], ["Ga", 0.8345, 0.0007, 0.0563], ["Ga", 0.6668, 0.1658, 0.0562], ["Ga", 0.8333, 0.4993, 0.0566], ["Ga", 0.998, 0.8328, 0.057], ["Ga", 1.0, 0.3334, 0.0567], ["N", 0.0, 0.5, 0.0701], ["N", 0.1667, 0.8333, 0.0701], ["N", 0.0, 0.0, 0.0701], ["N", 0.1667, 0.3333, 0.0701], ["N", 0.3333, 0.6667, 0.0701], ["N", 0.3333, 0.1667, 0.0701], ["N", 0.5, 0.5, 0.0701], ["N", 0.6667, 0.8333, 0.0701], ["N", 0.5, 0.0, 0.0701], ["N", 0.6667, 0.3333, 0.0701], ["N", 0.8333, 0.6667, 0.0701], ["N", 0.8333, 0.1667, 0.0701], ["Ga", 0.0, 0.5, 0.1125], ["Ga", 0.1667, 0.8333, 0.1125], ["Ga", 0.0, 0.0, 0.1125], ["Ga", 0.1667, 0.3333, 0.1125], ["Ga", 0.3333, 0.6667, 0.1125], ["Ga", 0.3333, 0.1667, 0.1125], ["Ga", 0.5, 0.5, 0.1125], ["Ga", 0.6667, 0.8333, 0.1125], ["Ga", 0.5, 0.0, 0.1125], ["Ga", 0.6667, 0.3333, 0.1125], ["Ga", 0.8333, 0.6667, 0.1125], ["Ga", 0.8333, 0.1667, 0.1125], ["N", 0.1667, 0.6667, 0.1263], ["N", 0.3333, 1.0, 0.1263], ["N", 0.1667, 0.1667, 0.1263], ["N", 0.3333, 0.5, 0.1263], ["N", 0.5, 0.8333, 0.1263], ["N", 0.5, 0.3333, 0.1263], ["N", 0.6667, 0.6667, 0.1263], ["N", 0.8333, 1.0, 0.1263], ["N", 0.6667, 0.1667, 0.1263], ["N", 0.8333, 0.5, 0.1263], ["N", 0.0, 0.8333, 0.1263], ["N", 1.0, 0.3333, 0.1263], ["Ga", 0.1667, 0.6667, 0.1687], ["Ga", 0.3333, 1.0, 0.1687], ["Ga", 0.1667, 0.1667, 0.1687], ["Ga", 0.3333, 0.5, 0.1687], ["Ga", 0.5, 0.8333, 0.1687], ["Ga", 0.5, 0.3333, 0.1687], ["Ga", 0.6667, 0.6667, 0.1687], ["Ga", 0.8333, 1.0, 0.1687], ["Ga", 0.6667, 0.1667, 0.1687], ["Ga", 0.8333, 0.5, 0.1687], ["Ga", 0.0, 0.8333, 0.1687], ["Ga", 1.0, 0.3333, 0.1687], ["N", 0.0, 0.5, 0.1826], ["N", 0.1667, 0.8333, 0.1826], ["N", 0.0, 0.0, 0.1826], ["N", 0.1667, 0.3333, 0.1826], ["N", 0.3333, 0.6667, 0.1826], ["N", 0.3333, 0.1667, 0.1826], ["N", 0.5, 0.5, 0.1826], ["N", 0.6667, 0.8333, 0.1826], ["N", 0.5, 0.0, 0.1826], ["N", 0.6667, 0.3333, 0.1826], ["N", 0.8333, 0.6667, 0.1826], ["N", 0.8333, 0.1667, 0.1826], ["Ga", 0.0, 0.5, 0.2249], ["Ga", 0.1667, 0.8333, 0.2249], ["Ga", 0.0, 0.0, 0.2249], ["Ga", 0.1667, 0.3333, 0.2249], ["Ga", 0.3333, 0.6667, 0.2249], ["Ga", 0.3333, 0.1667, 0.2249], ["Ga", 0.5, 0.5, 0.2249], ["Ga", 0.6667, 0.8333, 0.2249], ["Ga", 0.5, 0.0, 0.2249], ["Ga", 0.6667, 0.3333, 0.2249], ["Ga", 0.8333, 0.6667, 0.2249], ["Ga", 0.8333, 0.1667, 0.2249], ["N", 0.1667, 0.6667, 0.2388], ["N", 0.3333, 1.0, 0.2388], ["N", 0.1667, 0.1667, 0.2388], ["N", 0.3333, 0.5, 0.2388], ["N", 0.5, 0.8333, 0.2388], ["N", 0.5, 0.3333, 0.2388], ["N", 0.6667, 0.6667, 0.2388], ["N", 0.8333, 1.0, 0.2388], ["N", 0.6667, 0.1667, 0.2388], ["N", 0.8333, 0.5, 0.2388], ["N", 0.0, 0.8333, 0.2388], ["N", 1.0, 0.3333, 0.2388], ["H", 0.3333, 1.0, 0.2609], ["H", 0.1667, 0.1667, 0.2609], ["H", 0.3333, 0.5, 0.2609], ["H", 0.5, 0.8333, 0.2609], ["H", 0.6667, 0.6667, 0.2609], ["H", 0.6667, 0.1667, 0.2609], ["H", 0.8333, 0.5, 0.2609], ["H", 0.0, 0.8333, 0.2609], ["H", 1.0, 0.3333, 0.2609], ["O", 0.93, 0.5777, 0.7347], ["Hf", 0.8663, 0.0551, 0.7769], ["O", 0.6167, 0.5092, 0.7561], ["O", 0.2653, 0.4843, 0.8094], ["Hf", 0.1633, 0.5137, 0.6717], ["Ga", 0.336, 0.9867, 0.7302], ["Hf", 0.1043, 0.7928, 0.8821], ["O", 0.6559, 0.4684, 0.9086], ["Hf", 0.4277, 0.4313, 0.8297], ["O", 0.3305, 0.1387, 0.746], ["N", 0.351, 0.1862, 0.6487], ["Hf", 0.5847, 0.2956, 0.8717], ["O", 0.8516, 0.1981, 0.9615], ["Hf", 0.3201, 0.1002, 0.828], ["O", 0.8656, 0.6567, 0.6491], ["O", 0.059, 0.0769, 0.8989], ["Hf", 0.5317, 0.6877, 0.6745], ["Ga", 0.0169, 0.7258, 0.6719], ["Ga", 0.6597, 0.9987, 0.6689], ["Hf", 0.5539, 0.9733, 0.8281], ["O", 0.6507, 0.3019, 0.7469], ["N", 0.9313, 0.6628, 0.85], ["O", 0.3429, 0.1637, 0.9602], ["N", 0.0047, 0.9615, 0.9587], ["N", 0.3405, 0.5242, 0.6936], ["O", 0.6531, 0.3147, 0.9611], ["O", 0.9873, 0.4712, 0.6457], ["O", 0.3713, 0.6728, 0.9597], ["Hf", 0.362, 0.35, 0.6741], ["Ga", 0.228, 0.8502, 0.7892], ["O", 0.0035, 0.0485, 0.7447], ["O", 0.4883, 0.3257, 0.7001], ["O", 0.3255, 0.678, 0.6469], ["O", 0.6978, 0.9977, 0.8558], ["O", 0.0142, 0.8682, 0.6952], ["N", 0.8527, 0.3523, 0.9164], ["O", 0.7543, 0.0649, 0.741], ["Ga", 0.6661, 0.6706, 0.7789], ["O", 0.9965, 0.5124, 0.9603], ["O", 0.5494, 0.6041, 0.8086], ["N", 0.3408, 0.0052, 0.6903], ["O", 0.6839, 0.7166, 0.6997], ["O", 0.8898, 0.9528, 0.8079], ["O", 0.7286, 0.8286, 0.7547], ["Ga", 0.1945, 0.0194, 0.6679], ["O", 0.4075, 0.275, 0.8049], ["Hf", 0.5571, 0.8218, 0.9353], ["Ga", 0.0869, 0.3253, 0.8191], ["Ga", 0.9033, 0.4956, 0.8342], ["O", 0.2125, 0.8219, 0.7496], ["O", 0.7586, 0.7978, 0.9094], ["O", 0.1939, 0.9202, 0.9157], ["O", 0.0433, 0.0359, 0.647], ["O", 0.4977, 0.9929, 0.7423], ["Hf", 0.7963, 0.4985, 0.7655], ["O", 0.1735, 0.1914, 0.6961], ["O", 0.3308, 0.4807, 0.8636], ["O", 0.4376, 0.7754, 0.8349], ["Hf", 0.5048, 0.336, 0.9368], ["Hf", 0.7688, 0.6454, 0.8783], ["O", 0.5035, 0.8471, 0.69], ["O", 0.7855, 0.3526, 0.8598], ["O", 0.9754, 0.246, 0.7893], ["O", 0.317, 0.3052, 0.9168], ["Ga", 0.6619, 0.1566, 0.7314], ["O", 0.9889, 0.3332, 0.689], ["O", 0.8315, 0.1577, 0.6462], ["Ga", 0.4877, 0.3302, 0.7415], ["Hf", 0.1795, 0.2703, 0.8799], ["Ga", 0.3331, 0.527, 0.7333], ["Hf", 0.8311, 0.9901, 0.8815], ["O", 0.4942, 0.5163, 0.6478], ["O", 0.5393, 0.1941, 0.9108], ["O", 0.6864, 0.8111, 0.9633], ["O", 0.8324, 0.0084, 0.69], ["O", 0.9585, 0.1973, 0.8707], ["O", 0.6743, 0.1682, 0.6904], ["Hf", 0.9616, 0.8348, 0.8219], ["Hf", 0.6861, 0.1665, 0.9343], ["O", 0.4593, 0.6608, 0.91], ["O", 0.4413, 0.6928, 0.7584], ["O", 0.6963, 0.0067, 0.9137], ["O", 0.1741, 0.8533, 0.6466], ["O", 0.3772, 0.2494, 0.8628], ["Hf", 0.17, 0.065, 0.9322], ["Ga", 0.8606, 0.5199, 0.934], ["O", 0.615, 0.4848, 0.8538], ["O", 0.8407, 0.6847, 0.7888], ["O", 0.2175, 0.7068, 0.8784], ["O", 0.8444, 0.8382, 0.8587], ["Ga", 0.1143, 0.6499, 0.7303], ["O", 0.1492, 0.9414, 0.8524], ["Hf", 0.3156, 0.4935, 0.9318], ["O", 0.8613, 0.4382, 0.7978], ["Ga", 0.9457, 0.3531, 0.8814], ["O", 0.1782, 0.5376, 0.748], ["O", 0.1741, 0.2394, 0.8359], ["O", 0.5397, 0.9855, 0.9588], ["Ga", 0.2798, 0.6132, 0.7827], ["O", 0.1409, 0.9477, 0.7986], ["O", 0.5082, 0.0063, 0.6469], ["Ga", 0.1872, 0.1758, 0.7377], ["Hf", 0.2707, 0.6143, 0.8493], ["O", 0.1614, 0.3689, 0.9629], ["O", 0.8195, 0.6369, 0.9602], ["O", 0.0507, 0.4481, 0.8445], ["Ga", 0.0064, 0.3606, 0.9409], ["O", 0.6538, 0.8466, 0.6459], ["O", 0.193, 0.6831, 0.8052], ["O", 0.3204, 0.3625, 0.7465], ["O", 0.4729, 0.4743, 0.9599], ["Ga", 0.8297, 0.3158, 0.665], ["Ga", 0.3372, 0.8427, 0.6727], ["Ga", 0.5019, 0.1679, 0.6696], ["O", 0.172, 0.3413, 0.6478], ["Ga", 0.8431, 0.8057, 0.9444], ["O", 0.5065, 0.1191, 0.8476], ["Ga", 0.5813, 0.8894, 0.7552], ["Hf", 0.0048, 0.1668, 0.672], ["N", 0.1312, 0.4058, 0.9068], ["Hf", 0.8549, 0.8768, 0.7155], ["O", 0.6525, 0.9741, 0.7916], ["O", 0.6715, 0.3134, 0.6485], ["O", 0.3922, 0.9846, 0.8046], ["O", 0.9261, 0.671, 0.9076], ["N", 0.15, 0.6801, 0.6901]]}, "structure_after_r2scan": {"lattice_angstrom": [[9.567, 5.524, 0.0], [-9.567, 5.524, 0.0], [0.0, 0.0, 46.186]], "sites_fractional": [["Ga", 0.9942, 0.4985, 0.6059], ["Ga", 0.1655, 0.8374, 0.6065], ["Ga", 0.0041, 0.0038, 0.6071], ["Ga", 0.1668, 0.3351, 0.6065], ["Ga", 0.3311, 0.6706, 0.6066], ["Ga", 0.3347, 0.1717, 0.6081], ["Ga", 0.5007, 0.504, 0.6076], ["Ga", 0.6659, 0.8359, 0.6066], ["Ga", 0.4993, 0.0019, 0.6064], ["Ga", 0.6658, 0.3351, 0.6079], ["Ga", 0.8375, 0.6679, 0.6101], ["Ga", 0.8312, 0.1662, 0.605], ["N", 0.1624, 0.6678, 0.5935], ["N", 0.3334, 0.0034, 0.5933], ["N", 0.169, 0.1709, 0.5929], ["N", 0.3331, 0.5035, 0.5937], ["N", 0.4981, 0.8348, 0.5928], ["N", 0.5018, 0.3383, 0.5939], ["N", 0.67, 0.6693, 0.5949], ["N", 0.835, 0.0006, 0.5935], ["N", 0.6658, 0.1684, 0.5929], ["N", 0.8297, 0.5002, 0.5933], ["N", 0.9987, 0.8358, 0.5936], ["N", 0.9995, 0.333, 0.5928], ["Ga", 0.1661, 0.667, 0.5512], ["Ga", 0.3334, 0.0007, 0.5513], ["Ga", 0.1674, 0.1672, 0.5512], ["Ga", 0.3335, 0.5004, 0.5513], ["Ga", 0.4997, 0.8336, 0.5509], ["Ga", 0.5004, 0.3339, 0.5517], ["Ga", 0.6678, 0.6668, 0.5521], ["Ga", 0.8339, 0.9998, 0.5511], ["Ga", 0.6662, 0.1672, 0.551], ["Ga", 0.8322, 0.5001, 0.5514], ["Ga", 0.9992, 0.8332, 0.5515], ["Ga", 0.0004, 0.3334, 0.5508], ["N", 0.0, 0.5, 0.5374], ["N", 0.1667, 0.8333, 0.5374], ["N", 0.0, 0.0, 0.5374], ["N", 0.1667, 0.3333, 0.5374], ["N", 0.3333, 0.6667, 0.5374], ["N", 0.3333, 0.1667, 0.5374], ["N", 0.5, 0.5, 0.5374], ["N", 0.6667, 0.8333, 0.5374], ["N", 0.5, 0.0, 0.5374], ["N", 0.6667, 0.3333, 0.5374], ["N", 0.8333, 0.6667, 0.5374], ["N", 0.8333, 0.1667, 0.5374], ["Ga", 0.0, 0.5, 0.495], ["Ga", 0.1667, 0.8333, 0.495], ["Ga", 0.0, 0.0, 0.495], ["Ga", 0.1667, 0.3333, 0.495], ["Ga", 0.3333, 0.6667, 0.495], ["Ga", 0.3333, 0.1667, 0.495], ["Ga", 0.5, 0.5, 0.495], ["Ga", 0.6667, 0.8333, 0.495], ["Ga", 0.5, 0.0, 0.495], ["Ga", 0.6667, 0.3333, 0.495], ["Ga", 0.8333, 0.6667, 0.495], ["Ga", 0.8333, 0.1667, 0.495], ["N", 0.1667, 0.6667, 0.4812], ["N", 0.3333, 1.0, 0.4812], ["N", 0.1667, 0.1667, 0.4812], ["N", 0.3333, 0.5, 0.4812], ["N", 0.5, 0.8333, 0.4812], ["N", 0.5, 0.3333, 0.4812], ["N", 0.6667, 0.6667, 0.4812], ["N", 0.8333, 1.0, 0.4812], ["N", 0.6667, 0.1667, 0.4812], ["N", 0.8333, 0.5, 0.4812], ["N", 0.0, 0.8333, 0.4812], ["N", 1.0, 0.3333, 0.4812], ["Ga", 0.1667, 0.6667, 0.4388], ["Ga", 0.3333, 1.0, 0.4388], ["Ga", 0.1667, 0.1667, 0.4388], ["Ga", 0.3333, 0.5, 0.4388], ["Ga", 0.5, 0.8333, 0.4388], ["Ga", 0.5, 0.3333, 0.4388], ["Ga", 0.6667, 0.6667, 0.4388], ["Ga", 0.8333, 1.0, 0.4388], ["Ga", 0.6667, 0.1667, 0.4388], ["Ga", 0.8333, 0.5, 0.4388], ["Ga", 0.0, 0.8333, 0.4388], ["Ga", 1.0, 0.3333, 0.4388], ["N", 0.0, 0.5, 0.4249], ["N", 0.1667, 0.8333, 0.4249], ["N", 0.0, 0.0, 0.4249], ["N", 0.1667, 0.3333, 0.4249], ["N", 0.3333, 0.6667, 0.4249], ["N", 0.3333, 0.1667, 0.4249], ["N", 0.5, 0.5, 0.4249], ["N", 0.6667, 0.8333, 0.4249], ["N", 0.5, 0.0, 0.4249], ["N", 0.6667, 0.3333, 0.4249], ["N", 0.8333, 0.6667, 0.4249], ["N", 0.8333, 0.1667, 0.4249], ["Ga", 0.0, 0.5, 0.3826], ["Ga", 0.1667, 0.8333, 0.3826], ["Ga", 0.0, 0.0, 0.3826], ["Ga", 0.1667, 0.3333, 0.3826], ["Ga", 0.3333, 0.6667, 0.3826], ["Ga", 0.3333, 0.1667, 0.3826], ["Ga", 0.5, 0.5, 0.3826], ["Ga", 0.6667, 0.8333, 0.3826], ["Ga", 0.5, 0.0, 0.3826], ["Ga", 0.6667, 0.3333, 0.3826], ["Ga", 0.8333, 0.6667, 0.3826], ["Ga", 0.8333, 0.1667, 0.3826], ["N", 0.1667, 0.6667, 0.3687], ["N", 0.3333, 1.0, 0.3687], ["N", 0.1667, 0.1667, 0.3687], ["N", 0.3333, 0.5, 0.3687], ["N", 0.5, 0.8333, 0.3687], ["N", 0.5, 0.3333, 0.3687], ["N", 0.6667, 0.6667, 0.3687], ["N", 0.8333, 1.0, 0.3687], ["N", 0.6667, 0.1667, 0.3687], ["N", 0.8333, 0.5, 0.3687], ["N", 0.0, 0.8333, 0.3687], ["N", 1.0, 0.3333, 0.3687], ["H", 0.3333, 1.0, 0.3466], ["H", 0.1667, 0.1667, 0.3466], ["H", 0.3333, 0.5, 0.3466], ["H", 0.5, 0.8333, 0.3466], ["H", 0.6667, 0.6667, 0.3466], ["H", 0.6667, 0.1667, 0.3466], ["H", 0.8333, 0.5, 0.3466], ["H", 0.0, 0.8333, 0.3466], ["H", 1.0, 0.3333, 0.3466], ["Ga", 0.9989, 0.5003, 0.9998], ["Ga", 0.1651, 0.8317, 0.0059], ["Ga", 0.9983, 0.9957, 0.9976], ["Ga", 0.1656, 0.3366, 0.0011], ["Ga", 0.339, 0.6666, 0.9986], ["Ga", 0.3325, 0.1668, 0.9998], ["Ga", 0.497, 0.4995, 0.9999], ["Ga", 0.67, 0.8312, 0.0024], ["Ga", 0.5055, 0.9958, 0.9981], ["Ga", 0.6638, 0.3286, 0.0012], ["Ga", 0.8283, 0.6567, 0.0005], ["Ga", 0.8363, 0.1689, 0.0001], ["N", 0.1705, 0.6666, 0.0132], ["N", 0.3364, 0.9987, 0.0125], ["N", 0.1642, 0.1648, 0.013], ["N", 0.3341, 0.5012, 0.0147], ["N", 0.5022, 0.832, 0.0143], ["N", 0.4981, 0.3323, 0.0141], ["N", 0.6656, 0.6615, 0.0147], ["N", 0.8367, 0.0016, 0.0138], ["N", 0.6655, 0.1629, 0.014], ["N", 0.8312, 0.4946, 0.0146], ["N", 0.996, 0.827, 0.0144], ["N", 0.9992, 0.3357, 0.015], ["Ga", 0.1675, 0.665, 0.0563], ["Ga", 0.3359, 0.0015, 0.0561], ["Ga", 0.1658, 0.1664, 0.0555], ["Ga", 0.3338, 0.5004, 0.0562], ["Ga", 0.5, 0.8332, 0.0561], ["Ga", 0.5, 0.3339, 0.0561], ["Ga", 0.666, 0.6653, 0.0565], ["Ga", 0.8344, 0.0011, 0.0559], ["Ga", 0.6668, 0.166, 0.0559], ["Ga", 0.8331, 0.4992, 0.0564], ["Ga", 0.9979, 0.8328, 0.0567], ["Ga", 0.9996, 0.3334, 0.0564], ["N", 0.0, 0.5, 0.0701], ["N", 0.1667, 0.8333, 0.0701], ["N", 0.0, 0.0, 0.0701], ["N", 0.1667, 0.3333, 0.0701], ["N", 0.3333, 0.6667, 0.0701], ["N", 0.3333, 0.1667, 0.0701], ["N", 0.5, 0.5, 0.0701], ["N", 0.6667, 0.8333, 0.0701], ["N", 0.5, 0.0, 0.0701], ["N", 0.6667, 0.3333, 0.0701], ["N", 0.8333, 0.6667, 0.0701], ["N", 0.8333, 0.1667, 0.0701], ["Ga", 0.0, 0.5, 0.1125], ["Ga", 0.1667, 0.8333, 0.1125], ["Ga", 0.0, 0.0, 0.1125], ["Ga", 0.1667, 0.3333, 0.1125], ["Ga", 0.3333, 0.6667, 0.1125], ["Ga", 0.3333, 0.1667, 0.1125], ["Ga", 0.5, 0.5, 0.1125], ["Ga", 0.6667, 0.8333, 0.1125], ["Ga", 0.5, 0.0, 0.1125], ["Ga", 0.6667, 0.3333, 0.1125], ["Ga", 0.8333, 0.6667, 0.1125], ["Ga", 0.8333, 0.1667, 0.1125], ["N", 0.1667, 0.6667, 0.1263], ["N", 0.3333, 1.0, 0.1263], ["N", 0.1667, 0.1667, 0.1263], ["N", 0.3333, 0.5, 0.1263], ["N", 0.5, 0.8333, 0.1263], ["N", 0.5, 0.3333, 0.1263], ["N", 0.6667, 0.6667, 0.1263], ["N", 0.8333, 1.0, 0.1263], ["N", 0.6667, 0.1667, 0.1263], ["N", 0.8333, 0.5, 0.1263], ["N", 0.0, 0.8333, 0.1263], ["N", 1.0, 0.3333, 0.1263], ["Ga", 0.1667, 0.6667, 0.1687], ["Ga", 0.3333, 1.0, 0.1687], ["Ga", 0.1667, 0.1667, 0.1687], ["Ga", 0.3333, 0.5, 0.1687], ["Ga", 0.5, 0.8333, 0.1687], ["Ga", 0.5, 0.3333, 0.1687], ["Ga", 0.6667, 0.6667, 0.1687], ["Ga", 0.8333, 1.0, 0.1687], ["Ga", 0.6667, 0.1667, 0.1687], ["Ga", 0.8333, 0.5, 0.1687], ["Ga", 0.0, 0.8333, 0.1687], ["Ga", 1.0, 0.3333, 0.1687], ["N", 0.0, 0.5, 0.1826], ["N", 0.1667, 0.8333, 0.1826], ["N", 0.0, 0.0, 0.1826], ["N", 0.1667, 0.3333, 0.1826], ["N", 0.3333, 0.6667, 0.1826], ["N", 0.3333, 0.1667, 0.1826], ["N", 0.5, 0.5, 0.1826], ["N", 0.6667, 0.8333, 0.1826], ["N", 0.5, 0.0, 0.1826], ["N", 0.6667, 0.3333, 0.1826], ["N", 0.8333, 0.6667, 0.1826], ["N", 0.8333, 0.1667, 0.1826], ["Ga", 0.0, 0.5, 0.2249], ["Ga", 0.1667, 0.8333, 0.2249], ["Ga", 0.0, 0.0, 0.2249], ["Ga", 0.1667, 0.3333, 0.2249], ["Ga", 0.3333, 0.6667, 0.2249], ["Ga", 0.3333, 0.1667, 0.2249], ["Ga", 0.5, 0.5, 0.2249], ["Ga", 0.6667, 0.8333, 0.2249], ["Ga", 0.5, 0.0, 0.2249], ["Ga", 0.6667, 0.3333, 0.2249], ["Ga", 0.8333, 0.6667, 0.2249], ["Ga", 0.8333, 0.1667, 0.2249], ["N", 0.1667, 0.6667, 0.2388], ["N", 0.3333, 1.0, 0.2388], ["N", 0.1667, 0.1667, 0.2388], ["N", 0.3333, 0.5, 0.2388], ["N", 0.5, 0.8333, 0.2388], ["N", 0.5, 0.3333, 0.2388], ["N", 0.6667, 0.6667, 0.2388], ["N", 0.8333, 1.0, 0.2388], ["N", 0.6667, 0.1667, 0.2388], ["N", 0.8333, 0.5, 0.2388], ["N", 0.0, 0.8333, 0.2388], ["N", 1.0, 0.3333, 0.2388], ["H", 0.3333, 1.0, 0.2609], ["H", 0.1667, 0.1667, 0.2609], ["H", 0.3333, 0.5, 0.2609], ["H", 0.5, 0.8333, 0.2609], ["H", 0.6667, 0.6667, 0.2609], ["H", 0.6667, 0.1667, 0.2609], ["H", 0.8333, 0.5, 0.2609], ["H", 0.0, 0.8333, 0.2609], ["H", 1.0, 0.3333, 0.2609], ["O", 0.9156, 0.5794, 0.7352], ["Hf", 0.8505, 0.0565, 0.7769], ["O", 0.6, 0.5083, 0.757], ["O", 0.2479, 0.4866, 0.8092], ["Hf", 0.1526, 0.5116, 0.6719], ["Ga", 0.3237, 0.9873, 0.7304], ["Hf", 0.0886, 0.7994, 0.8819], ["O", 0.6404, 0.4717, 0.9075], ["Hf", 0.4114, 0.435, 0.8291], ["O", 0.315, 0.1369, 0.7461], ["N", 0.3443, 0.1857, 0.6487], ["Hf", 0.5695, 0.3001, 0.8714], ["O", 0.847, 0.2035, 0.961], ["Hf", 0.3069, 0.1038, 0.8272], ["O", 0.8588, 0.6585, 0.6487], ["O", 0.0494, 0.0811, 0.8986], ["Hf", 0.5203, 0.685, 0.6744], ["Ga", 0.0078, 0.7279, 0.6721], ["Ga", 0.6499, 0.9958, 0.6693], ["Hf", 0.5419, 0.981, 0.8279], ["O", 0.6364, 0.3006, 0.7471], ["N", 0.9135, 0.6641, 0.8508], ["O", 0.3341, 0.1669, 0.96], ["N", 0.0001, 0.9586, 0.9582], ["N", 0.3285, 0.5207, 0.6935], ["O", 0.641, 0.3121, 0.9614], ["O", 0.9782, 0.4682, 0.6453], ["O", 0.3729, 0.6778, 0.9595], ["Hf", 0.3531, 0.3486, 0.6747], ["Ga", 0.2157, 0.8535, 0.7889], ["O", 0.9875, 0.048, 0.7444], ["O", 0.4749, 0.3279, 0.7015], ["O", 0.3136, 0.6735, 0.6467], ["O", 0.6938, 0.0076, 0.8536], ["O", 0.0018, 0.8675, 0.6954], ["N", 0.8469, 0.3617, 0.9171], ["O", 0.7413, 0.0637, 0.7403], ["Ga", 0.651, 0.671, 0.7794], ["O", 0.9981, 0.5213, 0.9603], ["O", 0.53, 0.6101, 0.8083], ["N", 0.3318, 0.0055, 0.6904], ["O", 0.6712, 0.7151, 0.6998], ["O", 0.8749, 0.9532, 0.8074], ["O", 0.7138, 0.8267, 0.7545], ["Ga", 0.1872, 0.0216, 0.6683], ["O", 0.394, 0.2794, 0.8042], ["Hf", 0.5603, 0.8247, 0.9342], ["Ga", 0.0688, 0.3279, 0.8195], ["Ga", 0.8844, 0.496, 0.8349], ["O", 0.1984, 0.8223, 0.7492], ["O", 0.7414, 0.804, 0.91], ["O", 0.189, 0.9294, 0.9147], ["O", 0.0352, 0.0364, 0.6467], ["O", 0.4849, 0.9922, 0.7417], ["Hf", 0.7799, 0.4976, 0.7659], ["O", 0.1625, 0.1874, 0.696], ["O", 0.315, 0.4852, 0.8628], ["O", 0.4232, 0.7884, 0.838], ["Hf", 0.4976, 0.3397, 0.9368], ["Hf", 0.7509, 0.6485, 0.8779], ["O", 0.4912, 0.8441, 0.6899], ["O", 0.7686, 0.3546, 0.8607], ["O", 0.9573, 0.2464, 0.7897], ["O", 0.311, 0.3107, 0.9164], ["Ga", 0.6489, 0.156, 0.7316], ["O", 0.979, 0.3315, 0.689], ["O", 0.8231, 0.1563, 0.6459], ["Ga", 0.4716, 0.3291, 0.7429], ["Hf", 0.1701, 0.2748, 0.8795], ["Ga", 0.3183, 0.5257, 0.7334], ["Hf", 0.8207, 0.9982, 0.8808], ["O", 0.4848, 0.5143, 0.6479], ["O", 0.5321, 0.1988, 0.9104], ["O", 0.6855, 0.8131, 0.9633], ["O", 0.821, 0.0053, 0.6896], ["O", 0.949, 0.2044, 0.8705], ["O", 0.6643, 0.1664, 0.6903], ["Hf", 0.9475, 0.8369, 0.8217], ["Hf", 0.6766, 0.1703, 0.9339], ["O", 0.4524, 0.6641, 0.9091], ["O", 0.424, 0.6925, 0.7578], ["O", 0.6883, 0.0145, 0.9123], ["O", 0.1665, 0.8546, 0.6467], ["O", 0.3613, 0.2532, 0.862], ["Hf", 0.163, 0.0709, 0.9316], ["Ga", 0.8615, 0.5295, 0.9342], ["O", 0.5999, 0.4893, 0.8529], ["O", 0.8246, 0.6836, 0.7892], ["O", 0.1912, 0.7033, 0.8781], ["O", 0.8327, 0.8427, 0.859], ["Ga", 0.0996, 0.6501, 0.7303], ["O", 0.1348, 0.944, 0.8514], ["Hf", 0.3109, 0.4988, 0.9314], ["O", 0.8396, 0.4356, 0.7986], ["Ga", 0.9378, 0.3605, 0.8819], ["O", 0.1613, 0.5352, 0.7473], ["O", 0.16, 0.2438, 0.8353], ["O", 0.5414, 0.9894, 0.9589], ["Ga", 0.2617, 0.6125, 0.782], ["O", 0.1256, 0.9486, 0.7977], ["O", 0.5012, 0.006, 0.6467], ["Ga", 0.1721, 0.1736, 0.7381], ["Hf", 0.2546, 0.6198, 0.8489], ["O", 0.1582, 0.3735, 0.963], ["O", 0.8094, 0.6329, 0.9606], ["O", 0.0338, 0.4521, 0.8444], ["Ga", 0.0015, 0.3655, 0.941], ["O", 0.6428, 0.8437, 0.6458], ["O", 0.1824, 0.6876, 0.8052], ["O", 0.3025, 0.3602, 0.7466], ["O", 0.4697, 0.4784, 0.9601], ["Ga", 0.8204, 0.3131, 0.6652], ["Ga", 0.324, 0.8403, 0.6737], ["Ga", 0.4934, 0.1626, 0.6689], ["O", 0.1612, 0.339, 0.6476], ["Ga", 0.8394, 0.8024, 0.943], ["O", 0.4913, 0.1234, 0.8472], ["Ga", 0.5672, 0.8874, 0.7547], ["Hf", 0.9948, 0.1645, 0.6721], ["N", 0.1229, 0.4098, 0.907], ["Hf", 0.8416, 0.8748, 0.716], ["O", 0.6357, 0.9721, 0.7911], ["O", 0.6643, 0.3121, 0.6481], ["O", 0.3806, 0.9902, 0.8034], ["O", 0.9117, 0.6869, 0.9091], ["N", 0.1388, 0.679, 0.6901]]}, "definitions": "The barrier for holes is the channel's valence edge less the insulator's, and that for electrons is the insulator's conduction edge less the channel's. By our own rule, the glass's valence edge passes over one filled level for every 20 anions, which in oxides usually puts it 0.2 to 0.7 eV under the highest, and with nitrogen can put it further. Its conduction edge passes over up to as many empty levels that are spread over fewer than ten atoms.", "run_times": ["r²SCAN and HSE06 on the channel's crystal (4 atoms): 11 s on 16 vCPUs (Intel Xeon).", "melt, quench and vibrations of the glass with PET-MAD, 6 runs (112 atoms): 1,540 to 2,683 s each on 4 vCPUs (AMD EPYC, Intel Xeon).", "r²SCAN relaxation of the glass in the DFT code, 6 runs (112 atoms): 340 to 745 s each on 16 vCPUs (AMD EPYC, Intel Xeon).", "levels of the glass in the DFT code, once with HSE06 and twice with dielectric-dependent PBE0, 6 runs (112 atoms): 468 to 1,020 s each on 16 vCPUs (AMD EPYC).", "melt and quench of the insulator on the channel with PET-MAD, 10 runs (294 atoms): 734 to 3,215 s each on 16 vCPUs (AMD EPYC, Intel Xeon).", "r²SCAN relaxation of the stack in the DFT code, 10 runs (384 atoms): 381 to 881 s each on 16 vCPUs (AMD EPYC, Intel Xeon)."]}